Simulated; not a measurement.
{"formula": "Dy3NiAlS7", "space_group": "P6_3", "property": "Bader charges", "method": {"name": "r²SCAN, with Bader's analysis of the density", "program": "our DFT code", "known_error": "In our tests on ten compounds of lanthanides with 4f in the core, our DFT code's charge on the lanthanide was 0.03 to 0.08 e higher than VASP's, and no other element's differed by more."}, "notes": ["Sites are numbered by element in the order of the structure's list, and are given only where an element's atoms differ by 0.05 e or more.", "A Bader charge is not an oxidation state: in a salt it's usually smaller, and in an alloy it also counts how the atoms share the space.", "Our own script averages the atoms' charges, and gives any maximum of the density on a bond between two like atoms of a non-metal or metalloid to those atoms.", "The remaining notes are on the crystal's structure and ground state.", "Dy is calculated as trivalent, with its 4f electrons held in the core, so their moment and levels are left out. Its PAW file is pslibrary's, regenerated with an added f projector that was set by agreement with VASP.", "r²SCAN can choose the wrong magnetic order, or give one to a crystal that really has none."], "caution": "The crystal's structure or ground state is in some doubt; see the notes after the results.", "values": {"mean_charges_e": {"Dy": 1.99, "Ni": 0.81, "Al": 2.36, "S": -1.31}, "charges_of_unlike_sites_e": {"S1": -1.42, "S2": -1.41, "S3": -1.17}, "mean_basin_volumes_Å3": {"Dy": 15.5, "Ni": 10.3, "Al": 4.9, "S": 25.8}}, "structure": {"cell": {"a": 9.545, "c": 6.142}, "sites": [["Dy", "6c", 0.156, 0.3768, 0], ["Ni", "2a", 0, 0, 0.3336], ["Al", "2b", "1/3", "2/3", 0.4254], ["S", "2b", "1/3", "2/3", 0.788], ["S", "6c", 0.0897, 0.5679, 0.2713], ["S", "6c", 0.101, 0.2322, 0.594]], "relaxed_in": "r²SCAN", "starting_structure": "a calculated one from the Materials Project"}, "ground_state": {"method": "r²SCAN", "program": "our DFT code", "energy_above_hull_meV_per_atom": 1, "magnetic_order_without_4f_moments": "antiferromagnetic"}, "notes_on_the_results": {"notes": ["The remaining notes are on the crystal's structure and ground state.", "Without a U, the gap in r²SCAN of a compound with moments on an open d shell can be several times too narrow."]}, "run_times": {"this_property": ["Our DFT code, r²SCAN single point with Bader charges (24 atoms, 96 k-points, spin-polarised): 56 s on 16 vCPUs (AMD EPYC)."]}}